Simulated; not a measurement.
{"formula": "CsMnFe2Br8", "space_group": "Cm", "property": "relaxed structure and formation energy", "method": {"name": "r²SCAN+U+rVV10 (U = 1.7 eV on Mn and 2.5 eV on Fe)", "program": "dft", "known_error": "On oxides and halides with a U in our tests, it missed measured formation enthalpies by 0.03 eV per atom and volumes by 2% on average. Its competing phases and elements may have used any of our builds. Put on one zero, their energies agreed within 0.13 meV per atom in nine of ten, but about one magnetic run in fifty ended in another state."}, "notes": ["A learned potential took the relaxation's first steps, and DFT finished it. No distortion of lower symmetry was looked for, except any that an order of spins or orbitals brings, so the crystal may be unstable against one.", "The hull is built from a list of measured and predicted phases of these elements, in the same method. Most of those were relaxed by a learned potential and then loosely by DFT, which in a few left the potential's cell as it was.", "The energies of the metals with a U, and of O₂, F₂ and Cl₂, each have a shift that is fitted to measured formation enthalpies.", "A label such as Fe1 counts that element's sites, in the structure's order.", "The formation energy is relative to bcc Cs, Mn's fitted energy, Fe's fitted energy and solid Br₂.", "Our list of phases has no other structure of this formula, so none was compared.", "In our tests on five chlorides and bromides, the gap in r²SCAN with a U was up to 1.5 eV too narrow.", "r²SCAN+U+rVV10 can choose the wrong magnetic order, or give one to a crystal that really has none.", "With a U, an order of the d orbitals can distort a crystal far more than it really does."], "caution": "Some of these results are doubtful; see the notes after them.", "values": {"formation_energy_eV_per_atom": -1.048, "energy_above_hull_meV_per_atom": 72, "band_gap_eV": 0.95, "gap_is_direct": true, "least_direct_gap_eV": 0.95, "density_g_per_cm3": 3.97, "volume_Å3_per_atom": 32.75, "magnetic_order": "ferrimagnetic", "kind_of_order_is_decided_in_this_method": false, "net_moment_μB_per_formula_unit": 4.0, "dimensions_of_bonding": 3, "is_polar": true, "nearest_neighbours_Å": {"Fe–Br": 2.33, "Mn–Br": 2.59, "Cs–Br": 3.56}, "neighbours": {"Cs": "10 Br at 3.56 to 4.24 Å [2 more Br at 5.06 to 5.09 Å]", "Mn": "6 Br at 2.59 to 2.82 Å [MnBr₆ octahedron, angles 83 to 96°]", "Fe1": "4 Br (1 at 2.40, 1 at 2.44 and 2 at 2.52 Å) [FeBr₄ tetrahedron, angles 94 to 129°]", "Fe2": "4 Br (1 at 2.33, 1 at 2.36 and 2 at 2.38 Å) [FeBr₄ tetrahedron, angles 103 to 115°]", "Br1 and Br4": "1 Fe at 2.36 to 2.44 Å and 1 Mn at 2.59 to 2.70 Å (Fe–Br–Mn 109 to 127°)", "Br2": "1 Fe at 2.40 Å and 3 Cs (1 at 3.70 and 2 at 4.16 Å)", "Br3": "1 Fe at 2.33 Å and 3 Cs (1 at 3.80 and 2 at 4.24 Å)", "Br5 and Br6": "1 Fe at 2.38 to 2.52 Å, 1 Mn at 2.60 to 2.82 Å (Fe–Br–Mn 121 to 124°) and 1 Cs at 3.56 to 3.66 Å"}, "lowest_mixture_of_other_formulas": [{"formula": "Cs3Fe2Br9", "space_group": "P6_3/mmc", "share_of_atoms": 0.389, "formation_energy_eV_per_atom": -1.343}, {"formula": "FeBr2", "space_group": "P-3m1", "share_of_atoms": 0.25, "formation_energy_eV_per_atom": -0.838, "structure_is_from": "the Materials Project"}, {"formula": "MnBr2", "space_group": "P-3m1", "share_of_atoms": 0.25, "formation_energy_eV_per_atom": -1.259, "structure_is_from": "the Materials Project"}, {"formula": "FeBr3", "space_group": "R-3", "share_of_atoms": 0.111, "formation_energy_eV_per_atom": -0.658, "structure_is_from": "the Materials Project"}], "energy_above_that_mixture_meV_per_atom": 72}, "structure": {"cell": {"a": 10.79, "b": 7.478, "c": 9.923, "beta": 101.03}, "sites": [["Cs", "2a", 0, 0, 0], ["Mn", "2a", 0.0091, 0, 0.523], ["Fe", "2a", 0.3807, 0, 0.7155], ["Fe", "2a", 0.6002, 0, 0.3054], ["Br", "2a", 0.2413, 0, 0.4902], ["Br", "2a", 0.3284, 0, 0.9396], ["Br", "2a", 0.6782, 0, 0.102], ["Br", "2a", 0.7564, 0, 0.5072], ["Br", "4b", 0.0382, 0.2528, 0.7066], ["Br", "4b", 0.4638, 0.2497, 0.3073]], "relaxed_in": "r²SCAN+U+rVV10 (U = 1.7 eV on Mn and 2.5 eV on Fe)", "before_relaxation": {"source": "a calculated one from the Alexandria database", "space_group": "C2/m", "cell": {"a": 11.191, "b": 7.604, "c": 10.375, "beta": 98.9}, "sites": [["Cs", "2a", 0, 0, 0], ["Mn", "2c", 0, 0, 0.5], ["Fe", "4i", 0.3887, 0, 0.6989], ["Br", "4i", 0.2407, 0, 0.5058], ["Br", "4i", 0.3209, 0, 0.9029], ["Br", "8j", 0.0223, 0.2475, 0.6936]]}}, "notes_on_the_results": {"notes": ["The crystal's relaxation began in space group C2/m with 12 atoms in the primitive cell, and didn't keep that symmetry.", "Through its 6 Br, Mn shares corners with 6 Fe. Through its 4 Br, each Fe shares corners with 3 Mn. That count leaves out Cs.", "The magnetic order is undecided, since the lowest states are too close to rank with confidence.", "Occupations of the d shells' natural orbitals, out of 1 for each spin, with U = 2.5 eV on Fe and 1.7 eV on Mn: Mn, majority 1.00 × 3, 0.99 × 2 and minority 0.11, 0.10, 0.03 × 3; Fe2, majority 1.00 × 5 and minority 0.27, 0.26 × 2, 0.14, 0.13; Fe1, majority 1.00 × 4, 0.99 and minority 0.99, 0.12, 0.09, 0.07, 0.05.", "The electrons with a U may settle in several states, and this is the lowest that a search found in this cell. The orbitals with a U have less symmetry than the starting structure, and the atoms were free to follow.", "The band gap is direct, at a point near k = (0.03, 0.55, −0.03). Both edges of the gap belong to the minority spin. Here k is in the reciprocal axes of the conventional cell."]}, "run_times": {"relaxation_and_ground_state": ["The learned potential PET-OMat, first guess at the structure, which DFT may not use (12 atoms): 13 s on 4 vCPUs (AMD EPYC).", "r²SCAN+U+rVV10 single point, 7 runs (12 atoms, spin-polarised): from 11 s (24 k-points) to 61 s (30 k-points) on 4 vCPUs, summing to 3.9 min.", "r²SCAN+U+rVV10 single point, 57 runs (spin-polarised): from 9 s (12 atoms, 75 k-points, light settings) to 1.7 min (12 atoms, 108 k-points) on 16 vCPUs (Intel Xeon), summing to 25 min.", "r²SCAN+U+rVV10 search for the lowest filling of the orbitals, 3 runs (12 atoms, spin-polarised, light settings): from 44 s (8 k-points) to 6.1 min (9 k-points) on 4 vCPUs (Intel Xeon), summing to 9.6 min.", "r²SCAN+U+rVV10 relaxation, 14 runs (spin-polarised): from 16 s (12 atoms, 108 k-points, 2 steps) to 9.0 min (12 atoms, 60 k-points, 12 steps) on 16 vCPUs, summing to 21 min.", "r²SCAN+U+rVV10 single point with band energies, 3 runs (12 atoms, 112 k-points, spin-polarised): from 57 s (bands at 15 k-points) to 2.6 min (bands at 217 k-points) on 16 vCPUs (Intel Xeon), summing to 5.0 min.", "Together these used 14 vCPU-hours."]}}